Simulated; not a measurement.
{"formula": "PaO2Cl", "space_group": "Cmcm", "property": "spin–orbit splittings at the band edges", "method": {"name": "r²SCAN with spin–orbit coupling", "program": "dft", "known_error": "In our tests on 11 semiconductors with no atom heavier than tellurium, r²SCAN's split-off energies were typically 5% under the measured ones (in Carrier and Wei, arXiv:cond-mat/0403409), while its gaps are usually too narrow, and its spin splittings have had only one test against measurement (Sakano et al., arXiv:1205.3005)."}, "notes": ["The bands, and so the gap, were made self-consistent with spin–orbit coupling, with no atom moved.", "The crystal has an inversion, which with time reversal keeps every level twofold, so no band's spins are split.", "Coordinates of k are in the reciprocal axes of the conventional cell.", "The remaining notes are on the crystal's structure and ground state.", "Few compounds of Pa have been made, so a missing competing phase is likelier than usual.", "Where empty 5f levels set the gap, that in r²SCAN+rVV10 can be far narrower than a hybrid functional's, and we haven't tested it against measurement.", "With spin–orbit coupling a gap in r²SCAN+rVV10 is usually too narrow, so it needn't be nearer the real one than the gap without."], "structure": {"cell": {"a": 4.166, "b": 18.718, "c": 4.006}, "sites": [["Pa", "4c", 0, 0.0855, 0.25], ["O", "4c", 0, 0.5863, 0.25], ["O", "4c", 0, 0.962, 0.25], ["Cl", "4c", 0, 0.8076, 0.25]], "relaxed_in": "r²SCAN+rVV10", "starting_structure": "a guess, made by putting other elements into another crystal's structure, and relaxing or resizing it with learned potentials"}, "values": {"r²SCAN_gap_without_the_coupling_eV": 2.94, "r²SCAN_gap_with_the_coupling_eV": 2.49, "valence_top_at": "Γ", "conduction_bottom_at": "near k = (0.5, 0, 0)", "valence_spin_splitting_meV": 0, "valence_spin_splitting_coefficient_α_eV_Å": 0, "conduction_spin_splitting_meV": 0, "conduction_spin_splitting_coefficient_α_eV_Å": 0}, "ground_state": {"method": "r²SCAN+rVV10", "program": "dft", "energy_above_hull_meV_per_atom": 0, "magnetic_order": "none"}, "notes_on_the_results": {"notes": ["Without the coupling, the valence edge at Γ has three levels within 183 meV. With it, the second pair of levels there lies 245 meV lower than the first, and the third 784 meV lower. The closest fit to one threefold level has a split-off energy of 647 meV. That doesn't count as a value, since the fit misses one of the levels by 64 meV.", "Without the coupling, the conduction edge isn't a threefold level that lies clear of the other bands, so it gets no split-off energy."]}, "run_times": {"this_property": ["r²SCAN single point, 2 runs (8 atoms): 4 s (60 k-points) and 8 s (270 k-points) on 4 vCPUs (AMD EPYC).", "r²SCAN single point with band energies, 2 runs (8 atoms, 60 k-points): 6 s (bands at 28 k-points) and 8 s (bands at 91 k-points) on 4 vCPUs (AMD EPYC).", "r²SCAN+SOC single point with band energies (8 atoms, 60 k-points, with a search for the band edges over many further k-points): 18 s on 16 vCPUs (AMD EPYC).", "Together these used 6.5 vCPU-minutes."]}}